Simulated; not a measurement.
{"formula": "K3Ho(PO4)2", "space_group": "P2_1/m", "property": "infrared spectrum", "method": {"name": "r²SCAN, from the harmonic vibrations at Γ and the Born charges", "program": "our DFT code", "known_error": "In our tests of r²SCAN on 200 measured infrared and Raman lines of 41 crystals, half of the frequencies were within 1.6% and nine in ten within 7%, soft ones worst, but no intensity was compared with a measurement; none of those tests used our PAW files with 4f in the core."}, "notes": ["By symmetry, the optical modes are 26Ag + 16Bg, seen in Raman spectra alone; and 15Au + 24Bu, seen in infrared spectra alone.", "Only a few kinds of bond are examined in naming a mode's motion, so it may also stretch others.", "The lines are at their harmonic, transverse frequencies. Stability away from Γ wasn't calculated. Intensities are areas, averaged over directions and for a mole of the formula as it's written. A relative one has the largest as 100, and is null where symmetry forbids the line. Brackets give the direction of the field that is absorbed. Only the main shares of the kinetic energy are given.", "The remaining notes are on the crystal's structure and ground state.", "Ho is calculated as trivalent, with its 4f electrons held in the core, so their moment and levels are left out. Its PAW file is pslibrary's, regenerated with an added f projector that was set by agreement with VASP.", "The gap in r²SCAN is usually too narrow, but the 4f levels that are left out, above all Pr's and Tb's, can really lie inside a wide gap, and make the real one narrower still."], "structure": {"cell": {"a": 7.363, "b": 5.608, "c": 9.327, "beta": 90.79}, "sites": [["K", "2e", 0.0041, 0.25, 0.1909], ["K", "2e", 0.2975, 0.25, 0.9192], ["K", "2e", 0.8652, 0.25, 0.5884], ["Ho", "2e", 0.5066, 0.25, 0.2888], ["P", "2e", 0.316, 0.25, 0.5729], ["P", "2e", 0.728, 0.25, 0.9096], ["O", "2e", 0.2171, 0.25, 0.4253], ["O", "2e", 0.5193, 0.25, 0.5391], ["O", "2e", 0.6697, 0.25, 0.0682], ["O", "2e", 0.9344, 0.25, 0.8971], ["O", "4f", 0.2646, 0.0257, 0.66], ["O", "4f", 0.3505, 0.5256, 0.166]], "relaxed_in": "r²SCAN", "starting_structure": "a calculated one from the Materials Project"}, "values": {"infrared_active_lines": 39, "strongest_line_cm-1": 1010, "its_intensity_km_per_mol": 1877, "total_intensity_km_per_mol": 8108, "highest_polar_longitudinal_frequency_cm-1": 1133, "lines": [{"frequency_cm-1": 64, "symmetry": "Au (∥ b)", "relative_intensity": 2, "raman_active": false, "kinetic_energy": "O 68%"}, {"frequency_cm-1": 76, "symmetry": "Ag", "relative_intensity": null, "raman_active": true, "kinetic_energy": "Ho 42%, O 33%, K 20%"}, {"frequency_cm-1": 88, "symmetry": "Bg", "relative_intensity": null, "raman_active": true, "kinetic_energy": "Ho 68%"}, {"frequency_cm-1": 94, "symmetry": "Bg", "relative_intensity": null, "raman_active": true, "kinetic_energy": "K 85%"}, {"frequency_cm-1": 97, "symmetry": "Au (∥ b)", "relative_intensity": 3, "raman_active": false, "kinetic_energy": "K 79%"}, {"frequency_cm-1": 102, "symmetry": "Bu (⊥ b)", "relative_intensity": 0, "raman_active": false, "kinetic_energy": "K 65%, O 20%"}, {"frequency_cm-1": 103, "symmetry": "Bg", "relative_intensity": null, "raman_active": true, "kinetic_energy": "O 72%, K 23%", "motion": "turns PO₄ groups"}, {"frequency_cm-1": 111, "symmetry": "Ag", "relative_intensity": null, "raman_active": true, "kinetic_energy": "Ho 47%, K 44%"}, {"frequency_cm-1": 113, "symmetry": "Ag", "relative_intensity": null, "raman_active": true, "kinetic_energy": "K 81%"}, {"frequency_cm-1": 114, "symmetry": "Au (∥ b)", "relative_intensity": 2, "raman_active": false, "kinetic_energy": "O 74%, K 25%", "motion": "turns PO₄ groups"}, {"frequency_cm-1": 115, "symmetry": "Bu (⊥ b)", "relative_intensity": 0, "raman_active": false, "kinetic_energy": "K 60%, Ho 31%"}, {"frequency_cm-1": 121, "symmetry": "Au (∥ b)", "relative_intensity": 0, "raman_active": false, "kinetic_energy": "K 62%, O 37%"}, {"frequency_cm-1": 124, "symmetry": "Ag", "relative_intensity": null, "raman_active": true, "kinetic_energy": "K 43%, O 27%, Ho 17%"}, {"frequency_cm-1": 127, "symmetry": "Bg", "relative_intensity": null, "raman_active": true, "kinetic_energy": "K 79%, O 16%"}, {"frequency_cm-1": 129, "symmetry": "Ag", "relative_intensity": null, "raman_active": true, "kinetic_energy": "K 50%, Ho 34%"}, {"frequency_cm-1": 132, "symmetry": "Bu (⊥ b)", "relative_intensity": 2, "raman_active": false, "kinetic_energy": "K 73%"}, {"frequency_cm-1": 142, "symmetry": "Bu (⊥ b)", "relative_intensity": 4, "raman_active": false, "kinetic_energy": "K 73%, O 18%"}, {"frequency_cm-1": 142, "symmetry": "Ag", "relative_intensity": null, "raman_active": true, "kinetic_energy": "K 80%"}, {"frequency_cm-1": 154, "symmetry": "Ag", "relative_intensity": null, "raman_active": true, "kinetic_energy": "K 63%, O 33%"}, {"frequency_cm-1": 154, "symmetry": "Bu (⊥ b)", "relative_intensity": 13, "raman_active": false, "kinetic_energy": "K 45%, O 30%"}, {"frequency_cm-1": 155, "symmetry": "Bg", "relative_intensity": null, "raman_active": true, "kinetic_energy": "O 59%, K 35%"}, {"frequency_cm-1": 156, "symmetry": "Au (∥ b)", "relative_intensity": 0, "raman_active": false, "kinetic_energy": "K 60%, Ho 18%, O 17%"}, {"frequency_cm-1": 164, "symmetry": "Ag", "relative_intensity": null, "raman_active": true, "kinetic_energy": "K 71%, O 19%"}, {"frequency_cm-1": 173, "symmetry": "Bg", "relative_intensity": null, "raman_active": true, "kinetic_energy": "O 66%, K 32%", "motion": "turns PO₄ groups"}, {"frequency_cm-1": 180, "symmetry": "Bu (⊥ b)", "relative_intensity": 3, "raman_active": false, "kinetic_energy": "K 86%"}, {"frequency_cm-1": 183, "symmetry": "Ag", "relative_intensity": null, "raman_active": true, "kinetic_energy": "O 71%, K 20%"}, {"frequency_cm-1": 184, "symmetry": "Bu (⊥ b)", "relative_intensity": 2, "raman_active": false, "kinetic_energy": "O 48%, K 38%"}, {"frequency_cm-1": 187, "symmetry": "Au (∥ b)", "relative_intensity": 5, "raman_active": false, "kinetic_energy": "O 59%, K 32%"}, {"frequency_cm-1": 188, "symmetry": "Ag", "relative_intensity": null, "raman_active": true, "kinetic_energy": "K 57%, O 31%"}, {"frequency_cm-1": 194, "symmetry": "Au (∥ b)", "relative_intensity": 14, "raman_active": false, "kinetic_energy": "O 75%, Ho 17%", "motion": "turns PO₄ groups"}, {"frequency_cm-1": 195, "symmetry": "Bg", "relative_intensity": null, "raman_active": true, "kinetic_energy": "O 88%", "motion": "turns PO₄ groups"}, {"frequency_cm-1": 195, "symmetry": "Bu (⊥ b)", "relative_intensity": 5, "raman_active": false, "kinetic_energy": "K 60%, O 18%, Ho 17%"}, {"frequency_cm-1": 198, "symmetry": "Bg", "relative_intensity": null, "raman_active": true, "kinetic_energy": "O 64%, P 28%", "motion": "shifts PO₄ groups"}, {"frequency_cm-1": 199, "symmetry": "Bu (⊥ b)", "relative_intensity": 2, "raman_active": false, "kinetic_energy": "O 72%, K 19%", "motion": "turns PO₄ groups"}, {"frequency_cm-1": 200, "symmetry": "Ag", "relative_intensity": null, "raman_active": true, "kinetic_energy": "O 52%, K 23%, P 22%", "motion": "shifts PO₄ groups"}, {"frequency_cm-1": 216, "symmetry": "Bu (⊥ b)", "relative_intensity": 21, "raman_active": false, "kinetic_energy": "O 45%, K 21%, Ho 20%"}, {"frequency_cm-1": 217, "symmetry": "Bg", "relative_intensity": null, "raman_active": true, "kinetic_energy": "O 65%, K 15%"}, {"frequency_cm-1": 222, "symmetry": "Ag", "relative_intensity": null, "raman_active": true, "kinetic_energy": "O 47%, K 29%, P 22%", "motion": "shifts PO₄ groups"}, {"frequency_cm-1": 231, "symmetry": "Bu (⊥ b)", "relative_intensity": 6, "raman_active": false, "kinetic_energy": "O 74%", "motion": "turns PO₄ groups"}, {"frequency_cm-1": 233, "symmetry": "Ag", "relative_intensity": null, "raman_active": true, "kinetic_energy": "O 47%, Ho 21%, P 17%", "motion": "shifts PO₄ groups"}, {"frequency_cm-1": 238, "symmetry": "Au (∥ b)", "relative_intensity": 2, "raman_active": false, "kinetic_energy": "O 90%", "motion": "turns PO₄ groups"}, {"frequency_cm-1": 248, "symmetry": "Bu (⊥ b)", "relative_intensity": 1, "raman_active": false, "kinetic_energy": "O 65%, P 31%", "motion": "shifts PO₄ groups"}, {"frequency_cm-1": 249, "symmetry": "Au (∥ b)", "relative_intensity": 5, "raman_active": false, "kinetic_energy": "O 89%", "motion": "turns PO₄ groups"}, {"frequency_cm-1": 256, "symmetry": "Bg", "relative_intensity": null, "raman_active": true, "kinetic_energy": "O 94%", "motion": "turns PO₄ groups"}, {"frequency_cm-1": 261, "symmetry": "Ag", "relative_intensity": null, "raman_active": true, "kinetic_energy": "O 71%, P 19%", "motion": "stretches Ho–O"}, {"frequency_cm-1": 390, "symmetry": "Au (∥ b)", "relative_intensity": 0, "raman_active": false, "kinetic_energy": "O 100%", "motion": "bends PO₄ groups"}, {"frequency_cm-1": 400, "symmetry": "Au (∥ b)", "relative_intensity": 0, "raman_active": false, "kinetic_energy": "O 100%", "motion": "bends PO₄ groups"}, {"frequency_cm-1": 408, "symmetry": "Bu (⊥ b)", "relative_intensity": 0, "raman_active": false, "kinetic_energy": "O 99%", "motion": "bends PO₄ groups"}, {"frequency_cm-1": 413, "symmetry": "Ag", "relative_intensity": null, "raman_active": true, "kinetic_energy": "O 99%", "motion": "bends PO₄ groups"}, {"frequency_cm-1": 414, "symmetry": "Bg", "relative_intensity": null, "raman_active": true, "kinetic_energy": "O 99%", "motion": "bends PO₄ groups"}, {"frequency_cm-1": 424, "symmetry": "Bg", "relative_intensity": null, "raman_active": true, "kinetic_energy": "O 99%", "motion": "bends PO₄ groups"}, {"frequency_cm-1": 451, "symmetry": "Ag", "relative_intensity": null, "raman_active": true, "kinetic_energy": "O 98%", "motion": "bends PO₄ groups"}, {"frequency_cm-1": 465, "symmetry": "Bu (⊥ b)", "relative_intensity": 0, "raman_active": false, "kinetic_energy": "O 96%", "motion": "bends PO₄ groups"}, {"frequency_cm-1": 533, "symmetry": "Au (∥ b)", "relative_intensity": 5, "raman_active": false, "kinetic_energy": "O 73%, P 26%", "motion": "bends PO₄ groups"}, {"frequency_cm-1": 541, "symmetry": "Bu (⊥ b)", "relative_intensity": 5, "raman_active": false, "kinetic_energy": "O 74%, P 26%", "motion": "bends PO₄ groups"}, {"frequency_cm-1": 555, "symmetry": "Ag", "relative_intensity": null, "raman_active": true, "kinetic_energy": "O 76%, P 23%", "motion": "bends PO₄ groups"}, {"frequency_cm-1": 558, "symmetry": "Bg", "relative_intensity": null, "raman_active": true, "kinetic_energy": "O 79%, P 21%", "motion": "bends PO₄ groups"}, {"frequency_cm-1": 567, "symmetry": "Bu (⊥ b)", "relative_intensity": 10, "raman_active": false, "kinetic_energy": "O 69%, P 30%", "motion": "bends PO₄ groups"}, {"frequency_cm-1": 568, "symmetry": "Ag", "relative_intensity": null, "raman_active": true, "kinetic_energy": "O 74%, P 26%", "motion": "bends PO₄ groups"}, {"frequency_cm-1": 576, "symmetry": "Ag", "relative_intensity": null, "raman_active": true, "kinetic_energy": "O 79%, P 21%", "motion": "bends PO₄ groups"}, {"frequency_cm-1": 579, "symmetry": "Au (∥ b)", "relative_intensity": 3, "raman_active": false, "kinetic_energy": "O 66%, P 34%", "motion": "bends PO₄ groups"}, {"frequency_cm-1": 585, "symmetry": "Bg", "relative_intensity": null, "raman_active": true, "kinetic_energy": "O 68%, P 31%", "motion": "bends PO₄ groups"}, {"frequency_cm-1": 585, "symmetry": "Bu (⊥ b)", "relative_intensity": 5, "raman_active": false, "kinetic_energy": "O 83%, P 17%", "motion": "bends PO₄ groups"}, {"frequency_cm-1": 599, "symmetry": "Bu (⊥ b)", "relative_intensity": 9, "raman_active": false, "kinetic_energy": "O 77%, P 23%", "motion": "bends PO₄ groups"}, {"frequency_cm-1": 610, "symmetry": "Ag", "relative_intensity": null, "raman_active": true, "kinetic_energy": "O 79%, P 20%", "motion": "bends PO₄ groups"}, {"frequency_cm-1": 933, "symmetry": "Bu (⊥ b)", "relative_intensity": 2, "raman_active": false, "kinetic_energy": "O 98%", "motion": "stretches P–O symmetrically"}, {"frequency_cm-1": 937, "symmetry": "Ag", "relative_intensity": null, "raman_active": true, "kinetic_energy": "O 99%", "motion": "stretches P–O symmetrically"}, {"frequency_cm-1": 966, "symmetry": "Bu (⊥ b)", "relative_intensity": 4, "raman_active": false, "kinetic_energy": "O 98%", "motion": "stretches P–O symmetrically"}, {"frequency_cm-1": 972, "symmetry": "Ag", "relative_intensity": null, "raman_active": true, "kinetic_energy": "O 90%", "motion": "stretches P–O"}, {"frequency_cm-1": 981, "symmetry": "Au (∥ b)", "relative_intensity": 72, "raman_active": false, "kinetic_energy": "O 60%, P 40%", "motion": "stretches P–O antisymmetrically"}, {"frequency_cm-1": 982, "symmetry": "Bg", "relative_intensity": null, "raman_active": true, "kinetic_energy": "O 59%, P 41%", "motion": "stretches P–O antisymmetrically"}, {"frequency_cm-1": 996, "symmetry": "Ag", "relative_intensity": null, "raman_active": true, "kinetic_energy": "O 67%, P 33%", "motion": "stretches P–O antisymmetrically"}, {"frequency_cm-1": 997, "symmetry": "Au (∥ b)", "relative_intensity": 44, "raman_active": false, "kinetic_energy": "O 55%, P 45%", "motion": "stretches P–O antisymmetrically"}, {"frequency_cm-1": 998, "symmetry": "Bg", "relative_intensity": null, "raman_active": true, "kinetic_energy": "O 55%, P 45%", "motion": "stretches P–O antisymmetrically"}, {"frequency_cm-1": 1010, "symmetry": "Bu (⊥ b)", "relative_intensity": 100, "raman_active": false, "kinetic_energy": "O 58%, P 42%", "motion": "stretches P–O antisymmetrically"}, {"frequency_cm-1": 1030, "symmetry": "Ag", "relative_intensity": null, "raman_active": true, "kinetic_energy": "O 57%, P 43%", "motion": "stretches P–O antisymmetrically"}, {"frequency_cm-1": 1057, "symmetry": "Bu (⊥ b)", "relative_intensity": 48, "raman_active": false, "kinetic_energy": "O 60%, P 40%", "motion": "stretches P–O antisymmetrically"}, {"frequency_cm-1": 1067, "symmetry": "Ag", "relative_intensity": null, "raman_active": true, "kinetic_energy": "O 56%, P 44%", "motion": "stretches P–O antisymmetrically"}, {"frequency_cm-1": 1072, "symmetry": "Bu (⊥ b)", "relative_intensity": 26, "raman_active": false, "kinetic_energy": "O 58%, P 42%", "motion": "stretches P–O antisymmetrically"}, {"frequency_cm-1": 1101, "symmetry": "Ag", "relative_intensity": null, "raman_active": true, "kinetic_energy": "O 56%, P 44%", "motion": "stretches P–O antisymmetrically"}, {"frequency_cm-1": 1111, "symmetry": "Bu (⊥ b)", "relative_intensity": 1, "raman_active": false, "kinetic_energy": "O 58%, P 41%", "motion": "stretches P–O antisymmetrically"}]}, "ground_state": {"method": "r²SCAN", "program": "our DFT code", "energy_above_hull_meV_per_atom": 0, "magnetic_order_without_4f_moments": "none"}, "notes_on_the_results": {"notes": ["The Born charges, as means over directions and each element's atoms, are 1.21 for K, 3.90 for Ho, 3.35 for P and −1.78 for O. A line's dipole needn't follow from the mean Born charges, since their principal values run from −3.29 to −1.20 for O."]}, "run_times": {"this_property": ["Our DFT code, r²SCAN DFPT Γ-point phonons, permittivity and Born charges with their ground state (28 atoms, 24 k-points): 22 min on 16 vCPUs (Intel Xeon)."]}}